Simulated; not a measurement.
{"formula": "NbNi6Zn", "space_group": "P4/mmm", "property": "optical response and colour of a metal", "method": {"name": "r²SCAN", "program": "dft", "known_error": "In our tests on 21 metals, its reflectance near 633 nm missed the measured one by 4 percentage points in the median, but by 19 to 28 in copper, TiN and AuAl₂, and in an earlier test by 38 in VN."}, "notes": ["The spectrum is that of independent particles, without local fields or spin–orbit coupling. The free electrons' damping isn't calculated, but taken as 0.1 eV. The transitions between bands are smeared by 0.1 eV, and their lifetimes, which would smooth peaks and dips, are left out.", "A reflectance is a flat surface's at normal incidence, and the colour is that of its mirror reflection in daylight. They and ε are means over polarisations. The film is free-standing and has that mean ε, and the sunlight is AM1.5G. The sphere is far smaller than the wavelength, and a value for a range is a mean over photon energy.", "These are the figures of the magnetic order that is given, and can change much with that order. The plasma energy and colour can be far off if the moments are false.", "The lowest plasmon is taken as the first energy at which ε₁ rises through zero with an ε₂ under 2, or under 5 if that zero is sharp. The strongest peak of energy loss can lie far higher. Over 8 eV ε₁ often grazes zero, so the plasmon can be many eV wide, and another zero could have counted. Its energy hasn't been tested against measurement."], "caution": "The crystal's structure or ground state is in some doubt; see the notes after the results.", "values": {"unscreened_plasma_energy_of_free_electrons_eV": 2.71, "least_unscreened_plasma_energy_over_polarisations_eV": 2.25, "polarisation_of_plasmon_and_onset": "across c", "lowest_plasmon_eV": 13.26, "interband_onset_eV": null, "reflectance_percent": {"450 nm": 62, "550 nm": 65, "633 nm": 69, "650 nm": 70}, "permittivity_at_633_nm": {"ε1": -12, "ε2": 37}, "interband_ε2": {"0.5 eV": 31, "0.75 eV": 45, "1 eV": 63, "1.25 eV": 55, "1.5 eV": 53, "2 eV": 35, "3 eV": 18, "5 eV": 7.3}, "plasmonic_quality_−ε1/ε2_at_633_nm": 0.34, "colour_CIELAB": {"L*": 85, "a*": 3, "b*": 3, "C*": 4}, "sunlight_absorbed_by_an_opaque_piece_percent": 35, "daylight_through_a_10_nm_film_percent": 14, "width_of_hyperbolic_range_eV": 0.0, "absorption_of_a_small_sphere_in_water_um2_per_um3": {"400 to 700 nm": 11, "700 to 1350 nm": 2.3}, "mean_interband_ε2_from_800_to_2500_nm": 51}, "structure": {"cell": {"a": 3.613, "c": 7.038}, "sites": [["Nb", "1a", 0, 0, 0], ["Ni", "1c", 0.5, 0.5, 0], ["Ni", "1d", 0.5, 0.5, 0.5], ["Ni", "4i", 0, 0.5, 0.2552], ["Zn", "1b", 0, 0, 0.5]], "relaxed_in": "r²SCAN", "starting_structure": "a calculated one from the Open Quantum Materials Database"}, "ground_state": {"method": "r²SCAN", "program": "dft", "energy_above_hull_meV_per_atom": 0, "magnetic_order": "ferromagnetic"}, "notes_on_the_results": {"notes": ["The free electrons' plasma energy is 2.71 eV (2.9 across c and 2.3 along c). The plasmon is given for light polarised across c, where the crystal conducts best. That polarisation's ε₁ first rises through zero at 0.35 eV, but with an ε₂ of 45 that is too damped to count as a plasmon. The lowest zero that is sharp, or has little loss, is the plasmon at 13.26 eV.", "Up to 8 eV, the mean ε₂ of the transitions between bands has local peaks of 63 at 1.0 eV and 4.8 at 7.2 eV. For light polarised across c, the ε₂ of the transitions between bands is already over 1 at 0.3 eV, the lowest energy that is looked at, so no onset is given. A clear window, in which it stays under 1 just above the plasmon, is looked for only where the plasmon lies under 5 eV.", "At 633 nm, depending on the polarisation, it reflects 68% across c and 71% along c, a contrast of 3 points.", "The absorption of a small sphere of it in water has no strong, clear peak between 0.5 and 5 eV, but rises to 73 μm² per μm³ by 5 eV. The sphere's plasmon needs ε₁ near −3.5 and a small ε₂.", "From 1.67 eV to 1.73 eV, ε₁ is negative for one polarisation and positive for another. But to count as hyperbolic it has to be larger in size than ε₂ in both, and no such range is 0.05 eV wide. Within that stretch it comes nearest at 1.71 eV, where ε is −3.9 + 54i across c and 3.5 + 61i along c.", "The remaining notes are on the crystal's structure and ground state.", "DFT often gives a metal weak moments that the real one lacks, so this one's may not be real."]}, "run_times": {"this_property": ["r²SCAN single point with independent-particle optics (8 atoms, 968 k-points, 484-point k-mesh for the optics, 135 bands, k·p interpolation between the k-points, spin-polarised): 3.3 min on 4 vCPUs (AMD EPYC)."]}}